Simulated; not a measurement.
{"material": "amorphous SiO₂/largely crystalline HfO₂ with an oxide layer of 75% Yb and 25% Mg", "family": "dipole layers between amorphous silica and largely crystalline hafnia", "design": {"dopant": "Mg", "codopant": "Yb", "share": 75}, "added_cations_1e14_per_cm2": {"Mg": 1.81, "Yb": 5.44}, "method": "Learned potentials made this structure. NEP89 quenched the two films, and PET-MAD relaxed them, and then, with every mass set to 25 u, melted the middle of the stack at 5000 K, held it at 3200 K for 4.5 ps, cooled it to 1400 K in 9 ps and then to 100 K, and relaxed it. r²SCAN in VASP at 420 eV (PAW, Γ point, dipole correction) then relaxed it for up to 12 steps, towards 0.12 eV/Å. Atoms tagged 0 stayed where the potentials put them, and those tagged 2 moved as one body. A threshold shift is the vacuum step of a blank, which is the same stack with a layer of HfO₂, less this stack's. The learned potential is poor for open 4f shells, so it melted Lu in place of Yb, and only the DFT relaxation tells the two apart. There Yb is trivalent, with its 4f electrons held in the core, so their levels are left out of the gap. Our DFT code has no PAW file of Eu, Gd or Yb with 4f in the core, so VASP calculated these cells. The undoped ones are our DFT code's.", "check_against_measurements": "This method missed its check: for six elements, differences between mean shifts were 0.32 V off, where 0.25 was allowed and predicting no change gives 0.44. That supports a large change's direction, and not its size. The other quantities are unchecked. No measured shift was compared for Yb.", "limits": "There is no silicon channel, gate metal or fixed charge, and the layer was put at the interface by hand. The potentials have no explicit long-range electrostatics. PET-MAD's energies favour large dipoles more than r²SCAN's do, so it probably exaggerates differences between layers. The slab's free faces can set its gap. The melt's height is fixed by an assumed volume for each oxide, which the added thickness mostly repeats.", "note": "This is one small glass. Its step scatters from glass to glass by 0.6 to 1.2 V, depending on the layer, so only the mean of many is a prediction. A state's shares are of its weight inside VASP's PAW spheres, and another division would give other shares.", "zero_of_the_shifts": "The blank only adds HfO₂ to HfO₂, which should shift nothing, yet its vacuum step lies 0.26 ± 0.05 V from that of the stack with no layer, for an unknown cause. So the zero of these shifts is unsure by about that much, and those from the blank were mostly more negative than the measured ones.", "threshold_shift_of_all_cells_V": {"mean": -0.277, "standard_error": 0.067, "cells": 126, "mean_from_the_stack_with_no_layer": -0.003}, "r2SCAN": {"vacuum_step_hafnia_less_silica_eV": -0.114, "slab_gap_eV": 4.204, "highest_filled_state_shares": {"O": 0.94, "Si": 0.0, "Hf": 0.06, "Yb": 0.0, "Mg": 0.0}, "lowest_empty_state_shares": {"O": 0.48, "Si": 0.25, "Hf": 0.12, "Yb": 0.11, "Mg": 0.04}, "threshold_shift_V": -0.893, "largest_force_left_eV_per_angstrom": 0.232, "dopants": {"Mg": {"effective_coordination_number": 3.47, "oxygen_bond_angstrom": 2.009, "share_of_its_oxygens_on_Si": 0.83, "share_of_its_oxygens_on_Hf": 0.0}, "Yb": {"effective_coordination_number": 5.38, "oxygen_bond_angstrom": 2.199, "share_of_its_oxygens_on_Si": 0.56, "share_of_its_oxygens_on_Hf": 0.4}}, "Si_O_Si_bridges": 39, "oxygens_on_one_Si": 18, "O_O_bonds": 0}, "structure_from_the_learned_potentials": {"cell_angstrom": [10.5, 10.5, 29.0], "elements": "O Si O Si O O O O O O Si O Si O O O O Si O Si O O O Si O O Si O O O O Si Si Si O O Si O Si O O O O O O O Si Si Si O Si O Si Si O Si O O O O Si O Si Si O O O O O O Si O O Hf O O Hf Hf Hf Hf O Hf O O Hf O Hf Hf Hf Hf O Hf O O O Hf O O Hf Hf O O O O O O O O O O O Hf Hf O O O O O Hf O Hf Hf O Hf Hf O O O Hf O O O O O O O Hf O O O O O O O Yb O O Yb O O O Yb Mg Yb O O O Mg O O O Yb Yb", "tags": "0111001110100100101001000110011000001110001100011101000001111011111110112112122221121222211112211221122221221212112122212112111222211211111212111111111111111111111", "positions_angstrom": [[3.092, 1.121, 7.743], [0.839, 8.081, 14.281], [4.904, 5.776, 10.39], [5.83, 9.51, 10.839], [2.183, 6.984, 5.951], [3.866, 6.94, 7.992], [1.912, 2.027, 10.007], [0.044, 6.139, 10.524], [1.096, 3.922, 11.759], [9.058, 6.115, 8.661], [2.887, 9.366, 10.751], [5.565, 9.463, 7.584], [1.804, 0.98, 8.708], [2.203, 8.027, 11.286], [3.583, 2.873, 5.929], [0.832, 9.074, 6.59], [2.022, 10.062, 9.52], [8.568, 6.41, 7.15], [3.267, 0.001, 11.905], [7.041, 9.083, 8.146], [3.903, 4.361, 8.226], [0.227, 4.197, 8.757], [1.005, 6.893, 8.263], [4.42, 4.039, 6.711], [9.868, 6.897, 6.261], [6.056, 8.778, 12.281], [4.288, 8.073, 16.292], [9.535, 0.22, 5.582], [8.294, 2.97, 8.211], [0.586, 1.348, 12.392], [4.412, 9.085, 10.164], [8.001, 0.454, 6.115], [0.483, 0.132, 6.317], [3.167, 1.306, 6.138], [6.786, 10.088, 5.377], [8.024, 4.979, 6.528], [3.286, 6.064, 14.387], [8.175, 7.02, 11.214], [8.897, 6.014, 10.292], [7.524, 7.674, 7.392], [7.779, 2.079, 5.936], [0.487, 0.898, 7.763], [6.983, 9.068, 9.746], [0.512, 7.929, 15.885], [7.997, 10.326, 7.644], [5.934, 3.531, 6.918], [3.774, 6.914, 6.348], [9.336, 3.455, 9.366], [0.768, 2.469, 11.211], [4.018, 1.405, 14.661], [7.532, 3.424, 6.86], [2.508, 4.938, 15.184], [3.947, 5.738, 9.099], [5.308, 9.598, 5.987], [4.627, 8.132, 5.636], [0.841, 7.464, 6.739], [4.285, 0.281, 5.57], [9.774, 0.759, 14.763], [6.165, 5.311, 12.66], [2.229, 7.268, 13.955], [10.313, 0.253, 13.316], [4.343, 5.45, 5.884], [0.909, 5.613, 9.213], [4.846, 4.919, 11.827], [9.874, 2.267, 10.314], [8.03, 5.816, 14.311], [3.63, 5.581, 12.829], [2.427, 5.555, 9.842], [8.528, 4.437, 10.399], [1.712, 0.873, 5.505], [6.992, 4.624, 13.891], [4.719, 0.35, 18.216], [3.78, 3.079, 21.617], [1.123, 8.515, 17.888], [0.947, 6.44, 18.222], [8.981, 8.326, 23.571], [8.619, 10.265, 16.056], [10.278, 3.075, 23.199], [2.366, 8.327, 22.098], [5.03, 3.075, 23.201], [6.501, 10.075, 21.809], [6.457, 1.328, 18.128], [7.506, 9.925, 18.051], [9.03, 6.574, 21.613], [9.079, 10.048, 19.4], [8.98, 1.328, 23.571], [10.277, 6.574, 23.199], [10.279, 10.074, 23.2], [7.615, 1.325, 22.095], [9.183, 6.611, 15.757], [2.408, 8.241, 19.875], [6.505, 7.857, 18.626], [7.087, 3.281, 18.315], [9.03, 10.074, 21.614], [3.732, 8.328, 23.574], [8.696, 3.162, 19.52], [3.784, 9.406, 15.542], [3.731, 4.832, 23.575], [2.365, 4.828, 22.099], [3.528, 6.452, 19.287], [3.2, 7.717, 17.465], [0.922, 4.825, 23.621], [3.731, 1.328, 23.574], [8.981, 4.827, 23.572], [1.252, 6.577, 21.81], [9.999, 9.922, 17.489], [9.031, 3.075, 21.613], [6.174, 8.324, 23.619], [0.916, 9.583, 13.714], [6.503, 3.075, 21.81], [6.079, 4.393, 15.246], [5.029, 10.074, 23.2], [1.572, 4.83, 16.985], [7.431, 1.363, 16.403], [6.173, 1.325, 23.622], [10.321, 8.379, 19.461], [1.252, 3.075, 21.812], [1.252, 10.077, 21.811], [7.616, 4.825, 22.096], [7.674, 1.262, 19.895], [2.364, 1.326, 22.1], [9.589, 6.368, 19.419], [8.378, 8.514, 15.136], [7.615, 8.326, 22.096], [3.511, 9.968, 19.516], [2.534, 1.316, 20.013], [4.954, 8.504, 19.595], [3.78, 10.076, 21.616], [5.028, 6.574, 23.199], [6.501, 6.575, 21.809], [3.781, 6.578, 21.615], [2.404, 4.76, 19.99], [10.204, 1.664, 19.401], [0.923, 8.326, 23.623], [5.533, 6.088, 18.877], [10.333, 4.306, 19.021], [1.386, 2.863, 19.45], [8.094, 5.021, 20.028], [1.874, 2.861, 17.504], [0.923, 1.324, 23.623], [3.495, 5.147, 17.687], [6.173, 4.824, 23.621], [7.918, 8.316, 20.003], [8.486, 6.735, 17.712], [1.551, 6.145, 12.026], [2.198, 10.187, 17.931], [7.34, 3.078, 13.46], [3.287, 1.144, 16.652], [4.434, 6.816, 15.205], [10.334, 5.091, 16.037], [8.976, 10.184, 12.538], [8.061, 8.184, 12.939], [7.436, 1.143, 12.52], [5.972, 2.174, 15.004], [10.247, 7.183, 13.491], [4.565, 3.396, 11.593], [5.918, 0.629, 11.179], [4.125, 1.636, 11.145], [5.0, 2.476, 17.004], [5.805, 8.162, 16.796], [6.523, 0.35, 14.053], [5.513, 4.537, 17.322], [4.574, 10.107, 13.682]]}, "structure_after_r2SCAN": {"cell_angstrom": [10.5, 10.5, 29.0], "elements": "O Si O Si O O O O O O Si O Si O O O O Si O Si O O O Si O O Si O O O O Si Si Si O O Si O Si O O O O O O O Si Si Si O Si O Si Si O Si O O O O Si O Si Si O O O O O O Si O O Hf O O Hf Hf Hf Hf O Hf O O Hf O Hf Hf Hf Hf O Hf O O O Hf O O Hf Hf O O O O O O O O O O O Hf Hf O O O O O Hf O Hf Hf O Hf Hf O O O Hf O O O O O O O Hf O O O O O O O Yb O O Yb O O O Yb Mg Yb O O O Mg O O O Yb Yb", "tags": "0111001110100100101001000110011000001110001100011101000001111011111110112112122221121222211112211221122221221212112122212112111222211211111212111111111111111111111", "positions_angstrom": [[3.092, 1.121, 7.743], [1.218, 8.015, 14.135], [5.028, 5.759, 10.279], [5.69, 9.433, 10.661], [2.183, 6.984, 5.951], [3.866, 6.94, 7.992], [1.946, 2.045, 9.962], [0.089, 6.12, 10.545], [1.17, 3.899, 11.722], [9.058, 6.115, 8.661], [2.83, 9.289, 10.632], [5.565, 9.463, 7.584], [1.804, 0.98, 8.708], [2.2, 7.934, 11.164], [3.583, 2.873, 5.929], [0.832, 9.074, 6.59], [1.925, 10.043, 9.477], [8.568, 6.41, 7.15], [3.283, -0.071, 11.757], [7.041, 9.083, 8.146], [3.903, 4.361, 8.226], [0.227, 4.207, 8.742], [1.005, 6.893, 8.263], [4.42, 4.039, 6.711], [9.868, 6.897, 6.261], [5.831, 8.629, 12.067], [4.797, 7.999, 16.102], [9.535, 0.22, 5.582], [8.294, 2.97, 8.211], [0.745, 1.314, 12.298], [4.31, 9.03, 9.927], [8.001, 0.454, 6.115], [0.483, 0.132, 6.317], [3.167, 1.306, 6.138], [6.786, 10.088, 5.377], [8.024, 4.979, 6.528], [3.662, 6.175, 14.19], [8.291, 7.124, 11.29], [8.936, 6.082, 10.329], [7.524, 7.674, 7.392], [7.779, 2.079, 5.936], [0.487, 0.898, 7.763], [6.967, 8.986, 9.729], [0.916, 7.912, 15.729], [7.997, 10.326, 7.644], [5.934, 3.531, 6.918], [3.774, 6.914, 6.348], [9.332, 3.496, 9.366], [0.815, 2.465, 11.161], [4.344, 1.301, 14.459], [7.532, 3.424, 6.86], [2.784, 5.133, 14.994], [3.947, 5.738, 9.099], [5.308, 9.598, 5.987], [4.627, 8.132, 5.636], [0.841, 7.464, 6.739], [4.285, 0.281, 5.57], [10.003, 0.582, 14.607], [6.418, 5.149, 12.47], [2.734, 7.495, 13.784], [10.448, 0.166, 13.115], [4.343, 5.45, 5.884], [0.922, 5.617, 9.216], [5.04, 4.856, 11.683], [9.882, 2.302, 10.316], [8.421, 5.389, 14.152], [3.88, 5.579, 12.663], [2.449, 5.525, 9.824], [8.542, 4.492, 10.405], [1.712, 0.873, 5.505], [7.271, 4.38, 13.63], [5.256, 0.176, 18.056], [4.34, 2.899, 21.332], [1.62, 8.368, 17.691], [1.427, 6.31, 17.987], [9.541, 8.145, 23.287], [9.074, 9.947, 15.938], [10.838, 2.894, 22.915], [2.926, 8.146, 21.814], [5.59, 2.894, 22.916], [7.061, 9.894, 21.524], [6.98, 1.121, 17.878], [8.037, 9.731, 17.864], [9.59, 6.394, 21.329], [9.618, 9.895, 19.183], [9.54, 1.147, 23.286], [10.838, 6.394, 22.914], [10.839, 9.893, 22.916], [8.175, 1.144, 21.811], [9.632, 6.354, 15.377], [2.925, 8.053, 19.626], [7.049, 7.649, 18.363], [7.697, 3.046, 17.935], [9.59, 9.893, 21.329], [4.292, 8.147, 23.29], [9.247, 2.991, 19.224], [4.256, 9.375, 15.459], [4.291, 4.651, 23.291], [2.925, 4.648, 21.815], [4.105, 6.306, 19.019], [3.705, 7.562, 17.235], [1.482, 4.645, 23.337], [4.291, 1.148, 23.289], [9.541, 4.646, 23.288], [1.813, 6.396, 21.526], [10.52, 9.803, 17.32], [9.591, 2.895, 21.328], [6.734, 8.144, 23.335], [0.995, 9.424, 13.397], [7.063, 2.894, 21.526], [6.349, 4.1, 14.962], [5.589, 9.894, 22.916], [2.007, 4.714, 16.82], [7.747, 0.942, 16.068], [6.734, 1.144, 23.338], [10.821, 8.214, 19.239], [1.812, 2.895, 21.528], [1.812, 9.896, 21.527], [8.176, 4.644, 21.811], [8.212, 1.104, 19.632], [2.925, 1.146, 21.815], [10.075, 6.223, 19.126], [8.744, 8.332, 14.823], [8.175, 8.145, 21.812], [4.036, 9.766, 19.277], [3.07, 1.149, 19.744], [5.433, 8.235, 19.296], [4.34, 9.896, 21.331], [5.589, 6.394, 22.915], [7.061, 6.394, 21.524], [4.341, 6.397, 21.331], [2.934, 4.585, 19.712], [10.737, 1.498, 19.174], [1.483, 8.145, 23.339], [6.083, 5.884, 18.565], [10.881, 4.138, 18.73], [1.923, 2.703, 19.22], [8.627, 4.83, 19.739], [2.399, 2.728, 17.277], [1.483, 1.144, 23.339], [3.988, 5.007, 17.41], [6.734, 4.643, 23.337], [8.434, 8.108, 19.744], [8.978, 6.627, 17.423], [1.687, 5.998, 12.011], [2.706, 10.017, 17.738], [7.568, 2.842, 13.12], [3.743, 1.02, 16.516], [4.929, 6.828, 14.915], [10.752, 4.902, 15.882], [9.112, 10.233, 12.258], [7.874, 8.541, 12.825], [7.543, 1.108, 12.09], [6.361, 1.874, 14.74], [10.775, 6.813, 13.552], [4.672, 3.354, 11.406], [5.868, 0.551, 10.947], [4.119, 1.607, 11.033], [5.505, 2.245, 16.784], [6.328, 8.072, 16.568], [6.717, 0.048, 13.583], [5.977, 4.294, 17.068], [4.618, 9.967, 13.458]]}, "run_times": ["melt and quench of 2 cells with the learned potential PET-MAD, 64 runs (163 atoms): 2,110 to 5,695 s each on 4 vCPUs (AMD EPYC, Intel Xeon).", "r²SCAN relaxation in VASP, 128 runs (163 atoms): 940 to 15,876 s each on 16 vCPUs (AMD EPYC, Intel Xeon).", "HSE06 single point in VASP, 4 runs (163 atoms): 1,570 to 2,206 s each on 16 vCPUs (AMD EPYC)."]}